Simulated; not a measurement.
{"formula": "CaSi2O5", "space_group": "C2/c", "property": "the elastic constants, and the bulk, shear and Young's moduli", "method": {"name": "small strains, starting from the crystal as relaxed in PBEsol", "program": "our DFT code", "run_in": "PBEsol", "as_run": ["Our DFT code strained the relaxed crystal, in PBEsol."], "by_quantity": ["bulk modulus: PBEsol, Hill's mean"], "in_general": "The cell is strained slightly along each independent direction, its atoms are relaxed, and the elastic constants are read from the stresses, in the ground state's own method and magnetic order. The moduli are Hill's means for a dense polycrystal at 0 K. They say how a perfect crystal gives at first, and nothing of when it yields or breaks. Our DFT code, VASP or ABINIT gives the forces and stresses, and our own scripts fit the constants to them. Outside our DFT code they also relax the atoms, and they correct VASP's stress for its cutoff."}, "notes": ["Our DFT code strained the relaxed crystal, in PBEsol."], "caution": "Some of these results are doubtful; see the notes after them.", "structure": {"cell": {"a": 6.357, "b": 8.392, "c": 6.575, "beta": 113.44}, "sites": [["Ca", "4e", 0, 0.3284, 0.25], ["Si", "4a", 0, 0, 0], ["Si", "4e", 0, 0.6856, 0.25], ["O", "4e", 0, 0.0604, 0.25], ["O", "8f", 0.0968, 0.2007, 0.6033], ["O", "8f", 0.1978, 0.4344, 0.9138]], "relaxed_in": "PBEsol", "starting_structure": "a guess that was made from an entry of the Crystallography Open Database, and that a learned potential may have relaxed"}, "values": {"bulk_modulus_in_GPa": 170, "shear_modulus_in_GPa": 72, "Young's_modulus_in_GPa": 189}, "notes_on_the_results": {"notes": ["Elastic constants in GPa (atoms relaxed under strains of about 1%, x along a and y in the plane of a and b): C₁₁ = 257, C₁₂ = 88.2, C₁₃ = 90.6, C₂₂ = 392, C₂₃ = 113, C₃₃ = 356, C₄₄ = 28.6, C₅₅ = 109, C₆₆ = 91.3, C₁₅ = 52.0, C₂₅ = 10.9, C₃₅ = −7.1, C₄₆ = 30.5.", "A polycrystal, by Hill's mean: bulk modulus 170 GPa, shear modulus 71.7 GPa, Young's modulus 189 GPa, Poisson's ratio 0.31. The crystal is so anisotropic that the mean is only a rough guide, since Reuss's and Voigt's bounds put the shear modulus between 50.0 and 93.4 GPa."]}, "run_times": {"this_calculation": ["Our DFT code, PBEsol relaxation in a fixed cell for the elastic constants, 9 runs (16 atoms, 120 k-points): from 4 s (2 steps) to 21 s (5 steps) on 16 vCPUs, summing to 87 s."]}}